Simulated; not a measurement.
{"formula": "(NH4)2MoO4", "space_group": "C2/m", "property": "electric field gradients and quadrupole couplings", "method": {"name": "r²SCAN+rVV10", "program": "dft", "known_error": "In our tests on 74 crystals, 83 quadrupole couplings of various elements lay typically 10% from the measured ones, and within 25% four times in five, though small ones can be far off."}, "notes": ["The gradients are for atoms at rest. Vzz is the tensor's principal value of largest size. A coupling is the size of eQVzz/h, for the isotope's tabulated quadrupole moment Q (Stone, IAEA, INDC(NDS)-0833, 2021). A site's number counts its element's sites in the structure's order.", "Our tests had no ²H, and no ¹⁴N in a molecule. Where water or a CH₃, NH₃ or NH₄ group turns, a measured coupling is an average, and can be far smaller.", "The remaining notes are on the crystal's structure and ground state.", "In a crystal of molecules, the gap in r²SCAN+rVV10 was typically 35 to 45% narrower than by G₀W₀ in our tests."], "caution": "Some of these results are doubtful; see the notes after them.", "structure": {"cell": {"a": 12.609, "b": 6.515, "c": 7.641, "beta": 117.53}, "sites": [["N", "4i", 0.0214, 0, 0.2684], ["N", "4i", 0.3323, 0, 0.7616], ["H", "4i", 0.0787, 0, 0.2056], ["H", "4i", 0.0652, 0, 0.8452], ["H", "4i", 0.3599, 0, 0.9126], ["H", "4i", 0.4087, 0, 0.7441], ["H", "8j", 0.0401, 0.1273, 0.3586], ["H", "8j", 0.2211, 0.3743, 0.3049], ["Mo", "4i", 0.3337, 0, 0.2775], ["O", "4i", 0.1821, 0, 0.0947], ["O", "4i", 0.4302, 0, 0.1677], ["O", "8j", 0.1419, 0.2791, 0.5746]], "relaxed_in": "r²SCAN+rVV10", "starting_structure": "a calculated one from the Materials Project"}, "values": {"sites": {"N1": {"Vzz_1e21_V_per_m2": 0.29, "asymmetry": 0.39, "Vzz_axis": "towards a neighbouring H", "isotope": "14N", "quadrupole_coupling_size_MHz": 0.141, "highest_NQR_line_MHz": 0.12}, "N2": {"Vzz_1e21_V_per_m2": -0.39, "asymmetry": 0.08, "Vzz_axis": "along c", "isotope": "14N", "quadrupole_coupling_size_MHz": 0.192, "highest_NQR_line_MHz": 0.148}, "H1": {"Vzz_1e21_V_per_m2": 2.65, "asymmetry": 0.02, "isotope": "2H", "quadrupole_coupling_size_MHz": 0.183, "highest_NQR_line_MHz": 0.138}, "H2": {"Vzz_1e21_V_per_m2": 2.69, "asymmetry": 0.0, "isotope": "2H", "quadrupole_coupling_size_MHz": 0.186, "highest_NQR_line_MHz": 0.14}, "H3": {"Vzz_1e21_V_per_m2": 2.5, "asymmetry": 0.01, "isotope": "2H", "quadrupole_coupling_size_MHz": 0.173, "highest_NQR_line_MHz": 0.13}, "H4": {"Vzz_1e21_V_per_m2": 2.77, "asymmetry": 0.03, "isotope": "2H", "quadrupole_coupling_size_MHz": 0.192, "highest_NQR_line_MHz": 0.145}, "H5": {"Vzz_1e21_V_per_m2": 2.75, "asymmetry": 0.03, "isotope": "2H", "quadrupole_coupling_size_MHz": 0.19, "highest_NQR_line_MHz": 0.144}, "H6": {"Vzz_1e21_V_per_m2": 2.8, "asymmetry": 0.01, "isotope": "2H", "quadrupole_coupling_size_MHz": 0.193, "highest_NQR_line_MHz": 0.146}, "Mo": {"Vzz_1e21_V_per_m2": 2.58, "asymmetry": 0.83, "isotope": "95Mo", "quadrupole_coupling_size_MHz": 1.37, "highest_NQR_line_MHz": 0.373}, "O1": {"Vzz_1e21_V_per_m2": 1.51, "asymmetry": 0.69, "isotope": "17O", "quadrupole_coupling_size_MHz": 0.935, "highest_NQR_line_MHz": 0.26}, "O2": {"Vzz_1e21_V_per_m2": 1.35, "asymmetry": 0.97, "isotope": "17O", "quadrupole_coupling_size_MHz": 0.835, "highest_NQR_line_MHz": 0.222}, "O3": {"Vzz_1e21_V_per_m2": 1.45, "asymmetry": 0.76, "isotope": "17O", "quadrupole_coupling_size_MHz": 0.898, "highest_NQR_line_MHz": 0.247}}}, "ground_state": {"method": "r²SCAN+rVV10", "program": "dft", "energy_above_hull_meV_per_atom": 0, "magnetic_order": "none"}, "notes_on_the_results": {"notes": ["By Löwdin's projections, N1's p orbital along the axis of Vzz holds 1.41 electrons, and the two across it 1.42 each on average; N2's p orbital along the axis of Vzz holds 1.43 electrons, and the two across it 1.41 each on average. These counts move charge from anions to cations, so they compare only between sites with like neighbours, and to about 0.03 electron. In our tests an imbalance of under 0.2 electron followed the gradient poorly.", "Where the asymmetry is near 1, Vzz's sign and axis say little."]}, "run_times": {"this_property": ["r²SCAN+rVV10 single point with electric field gradients (30 atoms, 144 k-points): 10 s on 16 vCPUs (AMD EPYC).", "r²SCAN+rVV10 single point (30 atoms, 144 k-points): 14 s on 16 vCPUs (AMD EPYC).", "Together these used 6.4 vCPU-minutes."]}}